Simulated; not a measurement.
{"formula": "Ca2Cu(AsO4)2·2H2O", "space_group": "P2_1/c", "property": "band gap", "method": {"name": "HSE06, without phonons or spin–orbit coupling", "program": "dft", "known_error": "In our tests on nine magnetic oxides of copper, HSE06's gap was always wider than the measured one, by 1.4 eV on average."}, "notes": ["The least direct gap is taken within one spin.", "HSE06's band edges were sought on its k-mesh, at points where the ground state's bands lie at or near their edges, and where its own levels pointed to a narrower gap. So a place that symmetry doesn't fix is usually taken from those bands, and is only rough.", "Excitations within a partly filled d shell can absorb light far below this gap.", "Coordinates of k are in the reciprocal axes of the conventional cell.", "The remaining notes are on the crystal's structure and ground state.", "r²SCAN can choose the wrong magnetic order, or give one to a crystal that really has none."], "caution": "The crystal's structure or ground state is in some doubt; see the notes after the results.", "values": {"band_gap_eV": 4.44, "gap_type": "between opposite spins", "valence_top_at": "Γ", "conduction_bottom_at": "near k = (0.41, 0, −0.48)", "least_direct_gap_eV": 4.56, "least_direct_gap_at": "Γ", "sizes_of_the_largest_moments_within_atomic_spheres_μB": {"Cu": 0.78}}, "structure": {"cell": {"a": 5.887, "b": 12.777, "c": 5.752, "beta": 110.23}, "sites": [["Ca", "4e", 0.4347, 0.1226, 0.7901], ["Cu", "2a", 0, 0, 0], ["H", "4e", 0.0869, 0.2058, 0.0142], ["H", "4e", 0.2855, 0.1431, 0.2169], ["As", "4e", 0.23, 0.6219, 0.0429], ["O", "4e", 0.0435, 0.1764, 0.5239], ["O", "4e", 0.1744, 0.1357, 0.045], ["O", "4e", 0.2403, 0.538, 0.8136], ["O", "4e", 0.3076, 0.5543, 0.3112], ["O", "4e", 0.4539, 0.7065, 0.0467]], "relaxed_in": "r²SCAN", "starting_structure": "a measured one from the Crystallography Open Database"}, "ground_state": {"method": "r²SCAN", "program": "dft", "energy_above_hull_meV_per_atom": 0, "band_gap_eV": 1.72, "magnetic_order": "ferromagnetic", "kind_of_order_is_decided_in_this_method": false}, "notes_on_the_results": {"notes": ["The valence top is in the majority spin, and the conduction bottom in the other.", "The remaining notes are on the crystal's structure and ground state.", "The magnetic order is undecided, since the lowest states are too close to rank with confidence."]}, "run_times": {"this_property": ["HSE06 single point with band energies (38 atoms, 20 k-points, bands at 7 k-points, spin-polarised): 1.8 min on 16 vCPUs (AMD EPYC)."]}}